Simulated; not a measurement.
{"formula": "LiCaSn", "space_group": "P-6m2", "property": "Mössbauer parameters", "of": {"nucleus": "119Sn"}, "method": {"name": "r²SCAN", "program": "dft", "known_error": "In our tests its isomer shifts missed 27 measured ones by 0.12 mm/s on average, and its splittings were typically a quarter off, and too large for tin(II)."}, "notes": ["The parameters are for atoms at rest. Velocities are for the γ ray of 23.87 keV. The splitting has the sign of eQVzz, for the excited level's tabulated quadrupole moment Q of −132 mb (Stone, IAEA, INDC(NDS)-0833, 2021). A site's number counts its element's sites in the structure's order.", "The isomer shift is against CaSnO₃ or SnO₂, from the density at the nucleus by a straight line that is fitted to the measured shifts of 27 sites. How well it ranks similar crystals hasn't been tested.", "Spin–orbit coupling is left out, which can move the gradients at and beside Sn. In our tests it moved some heavy elements' by next to nothing, and Bi's in Bi₂Se₃ by over half."], "structure": {"cell": {"a": 4.902, "c": 10.809}, "sites": [["Li", "1a", 0, 0, 0], ["Li", "2h", "1/3", "2/3", 0.303], ["Ca", "1f", "2/3", "1/3", 0.5], ["Ca", "2i", "2/3", "1/3", 0.1672], ["Sn", "1c", "1/3", "2/3", 0], ["Sn", "2g", 0, 0, 0.3538]], "relaxed_in": "r²SCAN", "starting_structure": "a calculated one from the Materials Project"}, "values": {"sites": {"Sn1": {"isomer_shift_mm_per_s": 1.82, "quadrupole_splitting_mm_per_s": -0.3, "Vzz_1e21_V_per_m2": 3.58, "asymmetry": 0, "Vzz_axis": "along c"}, "Sn2": {"isomer_shift_mm_per_s": 1.95, "quadrupole_splitting_mm_per_s": -1.82, "Vzz_1e21_V_per_m2": 21.9, "asymmetry": 0, "Vzz_axis": "along c (towards a neighbouring Sn)"}}, "mean_isomer_shift_mm_per_s": 1.91}, "ground_state": {"method": "r²SCAN", "program": "dft", "energy_above_hull_meV_per_atom": 0, "magnetic_order": "none"}, "notes_on_the_results": {"notes": ["By Löwdin's projections, Sn1's valence shell holds 1.47 s and 3.82 p electrons, of which the p orbital along the axis of Vzz holds 1.28 electrons, and the two across it 1.27 each on average; Sn2's valence shell holds 1.48 s and 3.48 p electrons, of which the p orbital along the axis of Vzz holds 0.91 electrons, and the two across it 1.29 each on average. These counts move charge from anions to cations, so they compare only between sites with like neighbours, and to about 0.03 electron. In our tests such counts followed large changes of a gradient, but not always those of about 10%. In a few test crystals an s electron was worth about +3.6 mm/s of shift, and a p electron −0.4.", "The remaining notes are on the crystal's structure and ground state.", "The crystal's relaxation began in space group P3m1 with 9 atoms in the primitive cell, and ended within 0.03 Å of the higher symmetry of space group P-6m2."]}, "run_times": {"this_property": ["r²SCAN single point with electric field gradients, 2 runs (9 atoms): 12 s (882 k-points) and 22 s (1,944 k-points) on 16 vCPUs (AMD EPYC).", "r²SCAN single point (9 atoms, 500 k-points): 48 s on 4 vCPUs (AMD EPYC).", "Together these used 12 vCPU-minutes."]}}